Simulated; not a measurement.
{"material": "amorphous As₄₁S₅₉", "family": "infrared chalcogenide glasses", "design": {"base": "As", "second": "S", "second_percent": 59, "third": null, "third_percent": 0, "fourth": null, "fourth_percent": 0}, "nominal_atomic_percent": {"As": 41.0, "S": 59.0}, "method": "One cell of this glass, which learned potentials quenched from the melt and DFT then relaxed. One cell's values scatter about the glass's. The melts were cooled under a load, which was chosen to bring six trial glasses near their measured densities. So fast a quench leaves more disorder than a real glass has, and the composition may really crystallise or unmix. VASP then calculated the cells in r²SCAN+rVV10 at one k-point, without spin. A cell counts as relaxed if no force is over 0.15 eV/Å. A learned potential proposes how the ions follow a strain or a field, and directions in which it slides are pinned. That can leave one cell's modulus a fifth too high. The moduli are Voigt's averages, an upper bound. Neighbours are counted within 0.4 Å of the sum of their covalent radii but not across four-membered rings, and their means are over the atoms. The mean bond length averages each kind of bond's median. The formation energy is from the elements' crystals and molecules, whose runs had their own cutoff and k-meshes, with no correction. The electrons' responses are plain r²SCAN's. The spectrum is of independent electrons on a finer mesh, with the empty bands raised by HSE06's shift. Tauc's line is fitted where α is 100,000 to 400,000 per cm. The index is at 1550 nm, from that spectrum alone. The index leaves out the defects' absorption, below the Tauc gap or under 0.25 eV in r²SCAN. A nearly gapless cell's index can be a fifth from the others'.", "check_against_measurements": {"summary": "Against measurements on chalcogenide films and glasses, this method's mean error, and its root-mean-square error in a change, were: density 3% low and 4% (32 cases, and 1 with no value); Young's modulus 14% low and 20% (32 cases); index 7% high and 11% (18 cases); dielectric constant κ 4% high and 24% (8 cases, and 2 with no value); Tauc gap 22% low and 29% (27 cases). Over amorphous materials of all sorts, they were 1% high and 2% for 50 bond lengths, and 1% high and 13% for 53 coordination numbers. Between like materials the Tauc gap did no better than predicting no change. There were too few cases to judge dielectric constant κ. No formation energy or thermal conductivity was compared.", "properties": {"density": {"bar": "met", "least_change_taken_as_resolved": "10%"}, "Young's modulus": {"bar": "missed, with an error in a change of 20%, against a bar of 13% and 44% for predicting no change", "least_change_taken_as_resolved": "22%"}, "refractive index": {"bar": "missed, with an error in a change of 11%, against a bar of 3.5% and 22% for predicting no change", "least_change_taken_as_resolved": "13%"}, "mean bond length": {"bar": "missed, with an error in a change of 2.7% among films, against a bar of 2% and 22% for predicting no change", "least_change_taken_as_resolved": "4%"}, "mean coordination number": {"bar": "missed, with an error in a change of 13% (15% among films), against a bar of 10% and 69% for predicting no change", "least_change_taken_as_resolved": "17%"}}, "failed": {"Tauc gap, between like materials": "an error in a change of 29%, against a bar of 9% and 24% for predicting no change"}}, "atoms_in_the_cell": {"As": 40, "S": 58}, "density_g_per_cm3": 3.095, "youngs_modulus_gpa": 14.953, "mean_coordination": 2.408, "mean_bond_length_angstrom": 2.285, "formation_energy_ev_per_atom": -0.073, "static_dielectric_constant": 8.776, "refractive_index": 2.455, "tauc_gap_ev": 2.072, "bulk_modulus_gpa": 12.244, "shear_modulus_gpa": 5.767, "electronic_dielectric_constant": 5.905, "hse06_gap_between_levels_at_gamma_ev": 2.229, "failures": [], "structure_from_the_learned_potential": {"cubic_cell_side_angstrom": 13.667, "positions_angstrom": {"As": [[11.06, 4.046, 4.924], [8.39, 12.927, 9.845], [6.411, 10.121, 2.396], [11.738, 7.939, 11.178], [2.137, 11.463, 9.898], [12.214, 3.578, 1.796], [11.99, 11.967, 9.642], [8.042, 6.757, 5.982], [10.476, 10.093, 1.848], [4.621, 1.885, 9.53], [11.501, 2.903, 9.754], [4.302, 1.872, 5.927], [11.899, 11.863, 13.045], [1.439, 6.733, 5.631], [10.576, 5.738, 8.034], [11.821, 0.63, 4.306], [6.933, 13.289, 7.061], [4.901, 3.199, 12.555], [8.675, 0.459, 4.38], [2.929, 13.64, 12.122], [7.008, 6.168, 2.329], [2.956, 8.225, 1.407], [8.483, 8.937, 10.487], [0.58, 7.74, 12.958], [7.644, 2.105, 0.21], [3.459, 11.708, 2.905], [2.181, 9.884, 7.1], [12.325, 8.398, 6.349], [10.94, 2.184, 12.748], [6.921, 7.233, 12.68], [3.363, 5.938, 8.794], [13.657, 12.022, 2.288], [6.656, 3.23, 3.629], [1.701, 4.896, 2.46], [3.67, 6.686, 11.919], [10.04, 10.261, 5.463], [4.639, 6.619, 6.736], [5.491, 9.147, 5.643], [1.552, 13.264, 8.156], [1.95, 1.378, 3.302]], "S": [[12.769, 2.552, 5.023], [6.939, 9.431, 12.077], [5.083, 11.588, 1.33], [1.023, 12.501, 11.564], [6.848, 1.414, 2.225], [8.403, 6.711, 11.036], [6.275, 11.04, 4.474], [11.845, 5.317, 3.186], [1.624, 11.919, 6.289], [1.933, 11.478, 1.228], [5.477, 3.803, 10.463], [12.163, 5.288, 6.474], [6.749, 4.158, 13.579], [11.174, 13.204, 11.381], [2.08, 1.734, 5.531], [1.482, 6.105, 11.655], [6.843, 11.707, 8.699], [4.671, 13.523, 6.916], [2.681, 1.843, 10.801], [4.931, 8.359, 2.583], [9.967, 11.822, 8.628], [4.087, 12.323, 10.683], [10.837, 8.263, 4.657], [10.668, 4.116, 0.237], [10.915, 7.991, 8.123], [9.579, 2.763, 11.029], [12.927, 13.468, 0.686], [4.128, 7.741, 9.953], [9.912, 11.829, 0.483], [0.358, 4.428, 0.697], [5.981, 1.15, 12.634], [3.122, 3.116, 2.409], [2.104, 8.889, 5.071], [3.347, 5.958, 1.295], [7.692, 7.671, 3.92], [3.335, 5.562, 5.265], [10.324, 0.266, 5.971], [8.338, 7.232, 0.814], [12.101, 10.646, 6.416], [3.869, 0.274, 2.942], [13.642, 9.199, 11.327], [8.418, 4.476, 2.962], [12.125, 7.046, 13.231], [10.181, 1.427, 2.953], [7.312, 8.631, 6.991], [11.872, 5.149, 9.792], [1.416, 6.769, 7.897], [7.73, 2.298, 5.397], [13.003, 13.646, 8.442], [12.84, 2.664, 11.544], [10.277, 9.567, 11.737], [6.38, 5.244, 6.499], [12.765, 10.02, 1.66], [3.604, 8.727, 12.947], [3.769, 3.061, 7.799], [4.45, 10.119, 7.417], [7.839, 1.09, 8.564], [10.214, 11.509, 3.574]]}}, "structure_relaxed_by_dft": {"cubic_cell_side_angstrom": 13.761, "positions_angstrom": {"As": [[11.215, 3.875, 4.994], [8.315, 12.923, 9.974], [6.433, 10.263, 2.477], [12.236, 8.064, 10.909], [2.016, 11.725, 9.951], [12.443, 3.504, 1.799], [11.947, 11.944, 9.754], [7.905, 6.914, 6.023], [10.747, 9.97, 1.927], [4.759, 2.04, 9.629], [11.351, 2.85, 9.88], [4.433, 1.952, 5.957], [12.005, 11.821, 13.145], [1.227, 6.958, 5.794], [10.418, 5.473, 7.97], [11.915, 0.446, 4.474], [7.015, 13.414, 7.129], [4.924, 3.401, 12.625], [8.728, 0.439, 4.393], [2.906, 0.11, 12.154], [7.204, 6.319, 2.427], [3.0, 8.324, 1.354], [8.697, 8.799, 10.552], [0.7, 7.521, 13.001], [7.669, 2.193, 0.131], [3.502, 11.956, 2.797], [2.02, 10.153, 7.004], [12.209, 8.213, 6.675], [11.026, 2.105, 12.927], [7.124, 7.327, 12.9], [3.305, 6.098, 8.815], [0.109, 11.974, 2.228], [6.822, 3.324, 3.657], [1.768, 5.077, 2.422], [3.882, 6.759, 11.971], [10.166, 10.186, 5.501], [4.459, 6.76, 6.677], [5.348, 9.332, 5.656], [1.345, 13.423, 8.136], [2.043, 1.556, 3.307]], "S": [[12.866, 2.354, 5.24], [7.264, 9.488, 12.188], [5.216, 11.775, 1.336], [0.914, 12.964, 11.481], [7.098, 1.512, 2.253], [8.52, 6.629, 11.257], [6.148, 11.222, 4.546], [12.12, 5.138, 3.307], [1.587, 12.223, 6.199], [2.037, 11.64, 1.067], [5.63, 3.954, 10.526], [12.186, 5.207, 6.562], [6.83, 4.265, 13.753], [11.162, 13.17, 11.528], [2.206, 1.82, 5.551], [1.758, 6.061, 11.565], [6.785, 11.792, 8.712], [4.753, 13.741, 7.014], [2.875, 2.138, 11.011], [4.992, 8.466, 2.529], [9.906, 11.779, 8.785], [4.008, 12.612, 10.63], [11.033, 8.175, 4.754], [10.79, 4.038, 0.35], [10.414, 7.746, 8.108], [9.543, 2.597, 11.296], [12.868, 13.427, 0.796], [4.329, 7.756, 9.957], [10.025, 11.58, 0.484], [0.416, 4.523, 0.675], [5.872, 1.306, 12.764], [3.227, 3.323, 2.479], [1.981, 9.052, 5.046], [3.422, 6.073, 1.222], [7.732, 7.92, 3.985], [3.01, 5.65, 5.359], [10.304, 0.042, 6.03], [8.563, 7.334, 0.926], [12.098, 10.472, 6.732], [3.928, 0.438, 2.79], [0.243, 9.3, 11.652], [8.591, 4.658, 3.18], [12.389, 6.703, 12.737], [10.35, 1.306, 3.05], [7.111, 8.74, 7.067], [11.585, 5.112, 9.858], [1.37, 7.131, 8.049], [7.841, 2.316, 5.436], [12.851, 13.597, 8.421], [12.808, 2.633, 11.57], [10.592, 9.412, 11.698], [6.205, 5.399, 6.34], [13.011, 9.96, 1.597], [3.56, 8.815, 12.959], [4.01, 3.2, 7.832], [4.278, 10.275, 7.434], [7.907, 1.053, 8.722], [10.461, 11.434, 3.634]]}}, "run_times": ["melt and quench on a learned NEP in LAMMPS, and an anneal on PET-MAD-S 1.6, 6 runs (98 to 102 atoms): 1,375 to 1,909 s each on 4 vCPUs (AMD EPYC).", "r²SCAN+rVV10 relaxation in VASP, 6 runs (98 to 102 atoms): 289 to 2,028 s each on 16 vCPUs (AMD EPYC, Intel Xeon).", "r²SCAN response to a field in VASP, 3 runs (98 to 102 atoms): 1,250 to 2,614 s each on 16 vCPUs (AMD EPYC).", "r²SCAN+rVV10 force constants in VASP, 3 runs (98 to 102 atoms): 585 to 1,014 s each on 16 vCPUs (AMD EPYC).", "r²SCAN+rVV10 elastic constants in VASP, 6 runs (98 to 102 atoms): 643 to 1,261 s each on 16 vCPUs (AMD EPYC, Intel Xeon).", "HSE06 levels in VASP, 4 runs (98 to 102 atoms): 165 to 289 s each on 16 vCPUs (AMD EPYC, Intel Xeon).", "r²SCAN optical spectrum in VASP, 4 runs (98 to 102 atoms): 806 to 880 s each on 16 vCPUs (AMD EPYC).", "r²SCAN response to a field in VASP, with no result: 110 s on 16 vCPUs (AMD EPYC)."]}